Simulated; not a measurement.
{"formula": "CaTe", "space_group": "Fm-3m", "property": "a U for most anions' p and metals' d shells, and the gap", "method": {"name": "ACBN0, starting from the crystal as relaxed in r²SCAN+rVV10", "program": "Octopus 16.4; Quantum ESPRESSO 7.5", "run_in": "PBEsol+U by ACBN0", "as_run": ["Octopus calculated a U, less its J, for each shell below, from its own orbitals and occupations by ACBN0, self-consistently in PBEsol, without spin or spin–orbit coupling and with no atom moved."], "by_quantity": ["band gap: PBEsol with ACBN0's U's"], "in_general": "ACBN0 gives most anions' p shells and most metals' filled or filling d shells a U, from their Hartree–Fock energy, self-consistently in PBEsol without spin–orbit coupling. Its orbitals aren't orthogonalised, which can change gaps by 1 eV. A magnet starts from its ground state's order, and its orbitals' states aren't searched. On 67 crystals, four magnetic, our tests missed measured gaps by 0.5 eV on average, and by up to 2.4. Octopus calculates the U's and the bands, and Quantum ESPRESSO checks the gap with the same U's. Our own scripts read the gaps from them."}, "notes": ["Octopus calculated a U, less its J, for each shell below, from its own orbitals and occupations by ACBN0, self-consistently in PBEsol, without spin or spin–orbit coupling and with no atom moved.", "Hubbard U: Te 5p 4.46 eV. No other shell gets one. A state counts towards a U by its share on that shell, so the U is smaller, often by half, where the shell's band mixes with another.", "The band edges were sought on the k-mesh, and at the ground state's own edges and nearest valleys."], "structure": {"cell": {"a": 6.348}, "sites": [["Ca", "4a", 0, 0, 0], ["Te", "4b", 0.5, 0.5, 0.5]], "relaxed_in": "r²SCAN+rVV10", "starting_structure": "a measured one from the Crystallography Open Database"}, "values": {"band_gap_by_ACBN0_in_eV": 2.65, "mean_U_of_the_most_electronegative_anion's_p_shell_by_ACBN0_in_eV": 4.5}, "notes_on_the_results": {"notes": ["Band gap: those U's give 2.65 eV (Quantum ESPRESSO, which checks it, gives 2.68 eV). It is indirect, and the least direct one is 4.07 eV. In plain PBEsol, on the same structure, the gap is 1.42 eV."]}, "run_times": {"this_calculation": ["Octopus, PBEsol ACBN0 self-consistent DFT+U ground state with a second run without U (2 atoms, 4×4×4 k-mesh, 28×28×28 real-space grid): 94 s on 16 vCPUs (Intel Xeon)."]}}